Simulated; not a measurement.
{"formula": "VPd2Au2", "space_group": "I4/mmm", "property": "electric field gradients and quadrupole couplings", "method": {"name": "r²SCAN", "program": "our DFT code", "known_error": "These runs use our DFT code's usual PAW data, as the ground state did."}, "notes": ["The gradients are for atoms at rest. Vzz is the tensor's principal value of largest size. A coupling is the size of eQVzz/h, for the isotope's tabulated quadrupole moment Q (Stone, IAEA, INDC(NDS)-0833, 2021).", "Spin–orbit coupling is left out, which can move the gradients at and beside Au. In our tests it moved some heavy elements' by next to nothing, and Bi's in Bi₂Se₃ by over half.", "The gradients are those of the magnetic state, whose order, uneven filling of the orbitals or slight distortion can give a site a gradient or an asymmetry that the structure's symmetry forbids. Where it makes a site's atoms differ, the largest is given. An NQR line leaves out the hyperfine field of that order, which would split it.", "The remaining notes are on the crystal's structure and ground state.", "r²SCAN can give a metal moments that are too large, or that the real one lacks, and can choose the wrong order."], "caution": "Some of these results are doubtful; see the notes after them.", "structure": {"cell": {"a": 2.813, "c": 19.96}, "sites": [["V", "2a", 0, 0, 0], ["Pd", "4e", 0, 0, 0.4101], ["Au", "4e", 0, 0, 0.1954]], "relaxed_in": "r²SCAN", "starting_structure": "a calculated one from the Alexandria database"}, "values": {"sites": {"V": {"Vzz_1e21_V_per_m2": 2.73, "asymmetry": 0.6, "isotope": "51V", "quadrupole_coupling_size_MHz": 3.44, "highest_NQR_line_MHz": 0.709}, "Pd": {"Vzz_1e21_V_per_m2": -1.62, "asymmetry": 0.73, "isotope": "105Pd", "quadrupole_coupling_size_MHz": 25.9, "highest_NQR_line_MHz": 7.15}, "Au": {"Vzz_1e21_V_per_m2": 2.58, "asymmetry": 0.2, "Vzz_axis": "along c", "isotope": "197Au", "quadrupole_coupling_size_MHz": 34.2, "highest_NQR_line_MHz": 17.2}}}, "ground_state": {"method": "r²SCAN", "program": "our DFT code", "energy_above_hull_meV_per_atom": null, "magnetic_order": "antiferromagnetic"}, "notes_on_the_results": {"notes": ["At Au, a coarser mesh of k-points changes the gradient by 15%.", "By Löwdin's projections in our DFT code, Au's d orbitals hold 9.76 electrons, and dxy + dx²−y² − (dxz + dyz)/2 − dz² is −0.01, with z along the axis of Vzz. These counts move charge from anions to cations, so they compare only between sites with like neighbours, and to about 0.03 electron. A positive imbalance makes Vzz more positive, but uneven p orbitals, which aren't counted, often outweigh it.", "The gradient at Pd is what is left of large parts that cancel. In our repeats of gradients over 0.3 × 10²¹ V/m² that passed our other checks, our DFT code's and VASP's sizes differed by over a quarter at 3 of 36 sites of Pd.", "The gradient at Au is less sure than the known error says. Those of linear gold(I) were 11 to 38% too small, and those of square-planar gold(III) up to 1.9 mm/s off, most of all where the measured one is near zero.", "At V and Pd, a coarser mesh of k-points may change the gradient by up to a quarter, or by 0.04 × 10²¹ V/m² where it is small.", "The remaining notes are on the crystal's structure and ground state.", "In its magnetic order, a distortion strains the crystal by up to 0.6% and shifts atoms by up to 0.01 Å, which is averaged out in the structure that is given.", "We don't give the energy above the hull, which is in doubt."]}, "run_times": {"this_property": ["Our DFT code, r²SCAN single point with electric field gradients (10 atoms, 2,880 k-points, spin-polarised): 97 s on 16 vCPUs (Intel Xeon).", "Our DFT code, r²SCAN single point with electric field gradients on a coarser k-mesh as a check (10 atoms, 1,500 k-points, spin-polarised): 1.8 min on 16 vCPUs (Intel Xeon).", "Our DFT code, r²SCAN single point (10 atoms, 560 k-points, spin-polarised): 81 s on 16 vCPUs (AMD EPYC).", "Together these used 76 vCPU-minutes."]}}